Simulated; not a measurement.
{"formula": "Fe2O2(TeO3)", "space_group": "P2_1/c", "property": "surface energy and band edges", "of": {"face": "(1 0 -1)", "termination": "O, with O at 0.61 Å and Fe at 1.09 Å beneath it as cut"}, "method": {"name": "r²SCAN+U (U = 2.5 eV on Fe) on a slab, with HSE06 for the band edges that are marked so", "program": "dft", "known_error": "Magnets with a gap are untested, and on ten faces of other crystals ionisation energies were on average 0.8 eV too low in r²SCAN and 0.4 eV off in HSE06, and up to 1.7 and 1.1 too low. No slab in those tests had a U."}, "notes": ["The slab was started in the crystal's magnetic order, and no other was tried at the face.", "The band edges are the crystal's own, and leave out the face's states in the gap.", "The moments are sizes, for each element's outermost atoms, however deep those lie. Each is within a sphere whose radius is about 0.4 of its atom's shortest bond, so a change in that bond at the face changes the value by that alone.", "The cut isn't flat, but goes round some atoms.", "The cut breaks 6.8 Fe–O (1.91 to 2.00 Å) and 3.4 Te–O (1.95 Å) bonds per nm², for the two new faces together.", "With a U, the d or f electrons at a face may have several states, and no other was sought.", "The slab is bare and stoichiometric. A learned potential (PET-OMat) chose its cut and starting positions, from which r²SCAN+U relaxed it, with its middle held. A reconstruction may have been missed.", "The values leave out spin–orbit coupling.", "The remaining notes are on the crystal's structure and ground state.", "In our tests on oxides, the gap in r²SCAN with a U missed measured ones by 0.5 eV on average, and was about as often too wide as too narrow.", "r²SCAN+U can choose the wrong magnetic order, or give one to a crystal that really has none."], "caution": "Some of these results are doubtful; see the notes after them.", "structure": {"cell": {"a": 7.699, "b": 4.955, "c": 10.878, "beta": 103.07}, "sites": [["Fe", "4e", 0.0322, 0.0634, 0.3675], ["Fe", "4e", 0.1838, 0.04, 0.0928], ["Te", "4e", 0.3582, 0.5513, 0.3359], ["O", "4e", 0.0519, 0.7505, 0.4847], ["O", "4e", 0.0945, 0.625, 0.7308], ["O", "4e", 0.2321, 0.1056, 0.6851], ["O", "4e", 0.2594, 0.2078, 0.9362], ["O", "4e", 0.4233, 0.6293, 0.6576]], "relaxed_in": "r²SCAN+U (U = 2.5 eV on Fe)", "starting_structure": "a calculated one from the Materials Project", "slab": {"atoms": 96, "thickness_A": 20.7, "surface_cell": {"a": 4.96, "b": 11.82, "gamma": 90.0}}}, "values": {"surface_energy_J_per_m2": 0.98, "ionisation_energy_eV": 6.81, "electron_affinity_eV": 4.36, "ionisation_energy_hse06_eV": 7.48, "electron_affinity_hse06_eV": 4.07, "gap_at_face_eV": 2.09, "filled_surface_states_above_valence_top_eV": 0.37, "tensile_surface_stress_averaged_over_directions_N_per_m": 0.1, "outer_atoms_move_out_from_slab_middle_A": {"O": -0.24}, "moment_within_spheres_of_topmost_atoms_μB": {"Fe": 3.63}, "their_moment_within_spheres_in_the_crystal_μB": {"Fe": 3.88}}, "ground_state": {"method": "r²SCAN+U", "program": "dft", "energy_above_hull_meV_per_atom": 1, "magnetic_order": "antiferromagnetic"}, "notes_on_the_results": {"notes": ["Relaxing forms new Te–O bonds of 2.02 Å in place of severed ones.", "It moves O atoms by up to 2.2 Å, so the values are of a face that has rearranged, and may no longer end as it was cut.", "The surface stress isn't converged with thickness: a thinner slab gives 0.4 N/m.", "Another cut of this face, which the learned potential puts about as low or lower, wasn't calculated to the end or failed a check."]}, "run_times": {"this_property": ["The learned potential PET-OMat, first guess at the structure, which DFT may not use (32 atoms): 11 s on 4 vCPUs (AMD EPYC).", "The learned potential PET-OMat, screening and relaxations of candidate slabs, 4 runs: from 90 s (at most 96 atoms, 1 face) to 8.8 min (at most 96 atoms, 12 faces) on 16 vCPUs (AMD EPYC), summing to 18 min.", "r²SCAN+U relaxation in a fixed cell, 7 runs (spin-polarised, cell with vacuum): from 57 s (32 atoms, 12 k-points, 8 steps) to 4.4 min (96 atoms, 8 k-points, 8 steps) on 16 vCPUs (AMD EPYC), summing to 17 min.", "r²SCAN+U single point, 13 runs (spin-polarised): from 19 s (32 atoms, 6 k-points, cell with vacuum) to 2.4 min (96 atoms, 10 k-points, cell with vacuum) on 16 vCPUs (AMD EPYC), summing to 12 min.", "r²SCAN+U single point with band energies, 4 runs (spin-polarised): from 14 s (32 atoms, 18 k-points, bands at 1 k-point) to 5.5 min (96 atoms, 10 k-points, bands at 22 k-points, cell with vacuum) on 16 vCPUs (AMD EPYC), summing to 14 min.", "HSE06 single point with band energies (32 atoms, 18 k-points, bands at 5 k-points, spin-polarised): 1.7 min on 16 vCPUs (AMD EPYC).", "HSE06 single point, 3 runs (6 k-points, spin-polarised, cell with vacuum): from 85 s (32 atoms) to 5.5 min (64 atoms) on 16 vCPUs (AMD EPYC), summing to 11 min.", "Together these used 20 vCPU-hours.", "These runs were for 4 cuts of its faces together."]}}